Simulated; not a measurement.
{"formula": "La6Au3N2", "space_group": "I4/mmm", "property": "relaxed structure and formation energy", "method": {"name": "r²SCAN", "program": "our DFT code", "known_error": "On alloys and other crystals with few anions or none in our tests, it missed measured formation enthalpies by 0.05 eV per atom and volumes by 1.5% on average. Its competing phases and elements may have used any of our builds. Put on one zero, their energies agreed within 0.13 meV per atom in nine of ten, but about one magnetic run in fifty ended in another state."}, "notes": ["A learned potential took the relaxation's first steps, and DFT finished it. No distortion of lower symmetry was looked for, except any that an order of spins or orbitals brings, so the crystal may be unstable against one.", "The values with spin–orbit coupling rest on a further run, with no atom moved. All the others leave it out. In our tests on six compounds, our DFT code and VASP differed by 0.01 eV per atom on average in the coupling's effect on the formation energy.", "The hull is built from a list of measured and predicted phases of these elements, in the same method. Most of those were relaxed by a learned potential and then loosely by DFT, which in a few left the potential's cell as it was.", "In our tests the cohesive energies of 22 transition metals missed by 0.4 eV per atom on average, and a compound carries its elements' errors in proportion.", "The states at the Fermi level are averaged over about 0.1 eV.", "A label such as La1 counts that element's sites, in the structure's order.", "The formation energy is relative to double hcp La, fcc Au and N₂ molecules.", "Our list of phases has no other structure of this formula, so none was compared."], "structure": {"cell": {"a": 4.943, "c": 24.357}, "sites": [["La", "4e", 0, 0, 0.299], ["La", "8g", 0, 0.5, 0.0841], ["Au", "2a", 0, 0, 0], ["Au", "4e", 0, 0, 0.1726], ["N", "4e", 0, 0, 0.3928]], "relaxed_in": "r²SCAN", "before_relaxation": {"source": "a calculated one from the Alexandria database", "space_group": "I4/mmm", "cell": {"a": 4.916, "c": 24.888}, "sites": [["La", "4e", 0, 0, 0.299], ["La", "8g", 0, 0.5, 0.0857], ["Au", "2a", 0, 0, 0], ["Au", "4e", 0, 0, 0.1736], ["N", "4e", 0, 0, 0.3906]]}}, "values": {"formation_energy_eV_per_atom": -0.987, "energy_above_hull_meV_per_atom": 87, "cohesive_energy_eV_per_atom": 4.94, "band_gap_eV": 0.0, "states_at_fermi_level_per_eV_per_atom": 1.06, "unenhanced_sommerfeld_coefficient_mJ_per_K2_per_mol_of_atoms": 2.49, "density_g_per_cm3": 8.1, "volume_Å3_per_atom": 27.06, "magnetic_order": "none", "formation_energy_with_spin_orbit_eV_per_atom": -1.005, "band_gap_with_spin_orbit_eV": 0.0, "states_at_fermi_level_with_spin_orbit_per_eV_per_atom": 1.09, "dimensions_of_bonding": 3, "is_polar": false, "nearest_neighbours_Å": {"La–N": 2.28, "La–Au": 3.08}, "neighbours": {"La1": "1 N at 2.28 Å, 5 Au (1 at 3.08 and 4 at 3.56 Å) and 4 La at 3.77 Å", "La2": "2 N at 2.53 Å (154° apart), 4 Au (2 at 3.21 and 2 at 3.28 Å) and 6 La (4 at 3.50 and 2 at 3.77 Å)", "Au1": "8 La at 3.21 Å [cube]", "Au2": "9 La (1 at 3.08, 4 at 3.28 and 4 at 3.56 Å)", "N": "5 La (1 at 2.28 and 4 at 2.53 Å) [NLa₅ square pyramid]"}, "lowest_mixture_of_other_formulas": [{"formula": "La3AuN", "space_group": "Pnma", "share_of_atoms": 0.455, "formation_energy_eV_per_atom": -1.03, "structure_is_from": "OQMD"}, {"formula": "LaAu", "space_group": "Cmcm", "share_of_atoms": 0.364, "formation_energy_eV_per_atom": -0.9, "structure_is_from": "the Materials Project"}, {"formula": "LaN", "space_group": "I4mm", "share_of_atoms": 0.182, "formation_energy_eV_per_atom": -1.531, "structure_is_from": "our own calculations"}], "energy_above_that_mixture_meV_per_atom": 87}, "notes_on_the_results": {"notes": ["The LaN in the mixture lies 12 meV per atom below a measured form, which is in space group Fm-3m (COD 1537959).", "No lower state came from starting with parallel or opposed spins. The first, coarse run had moments, which died in the relaxation."]}, "run_times": {"relaxation_and_ground_state": ["The learned potential PET-MAD, first guess at the structure, which DFT may not use (11 atoms): 22 s on 4 vCPUs (AMD EPYC).", "Our DFT code, r²SCAN single point, 9 runs (11 atoms): from 8 s (100 k-points, light settings) to 32 s (49 k-points, spin-polarised) on 4 vCPUs (AMD EPYC), summing to 3.1 min.", "Our DFT code, r²SCAN single point, 2 runs (22 atoms, spin-polarised, light settings): 22 s (50 k-points) and 81 s (64 k-points) on 16 vCPUs (AMD EPYC).", "Our DFT code, r²SCAN relaxation (11 atoms, 128 k-points, spin-polarised, 5 steps): 31 s on 16 vCPUs (AMD EPYC).", "Our DFT code, r²SCAN single point with band energies (11 atoms, 144 k-points, bands at 87 k-points): 14 s on 16 vCPUs (AMD EPYC).", "Our DFT code, r²SCAN single point with density of states (11 atoms, 72 k-points, 576-point k-mesh for the density of states): 28 s on 4 vCPUs (AMD EPYC).", "Our DFT code, r²SCAN+SOC single point with density of states (11 atoms, 72 k-points, 576-point k-mesh for the density of states): 26 s on 16 vCPUs (AMD EPYC).", "Together these used 62 vCPU-minutes."]}}